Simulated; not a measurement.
{"fragment": "COOH", "formula": "CHO2", "face": "HfN(100)", "about": "Part of a network of reactions for the thermal atomic layer deposition of HfN on itself. The slab was cut from the crystal at rev-vdW-DF2's lattice (a = 4.529 Å), and is 6.9 Å thick, with its lowest 50% of atoms held and Hf and N outermost. In rev-vdW-DF2 it had the lowest surface energy of 6 endings with the film's own formula, of 6 low-index faces that aren't polar, each in its smallest cell. In rev-vdW-DF2's tests of this slab with Cl, CO and an adatom, a finer k-mesh than the energies' moved an energy of adsorption by up to 0.02 eV (1.1%), a wider cell (where the site was the same) by 0.01 eV (0.6%), and more held layers by 0.07 eV (3.0%), where the percentages are of those energies' mean size. Its low work function can bring the program's warning of density in the vacuum, but 7.5 Å more vacuum moved the energies of NH₃, NH₂ and Br by at most 0.001 eV (0.1% of their binding). Vibrations are taken on a rigid slab, so by the reduced mass the stretch of a bond to one of its N, other than H's, can be a quarter or more too low.", "method": "Plane-wave PAW DFT. rev-vdW-DF2 made the structures and vibrations, from starts that learned potentials proposed, and r²SCAN+rVV10, optB88-vdW and RPBE are single points on those structures. optB88-vdW is close kin to rev-vdW-DF2, so their agreement shows little, and RPBE has no dispersion, so it binds large fragments too weakly. A star marks what is adsorbed. Each fragment is alone in its cell on a clean face, where a film that grows is crowded and rough. Energies are electronic, with no zero-point energy unless they say so. The slab is Hf40N40, with its lowest 40 atoms held, in a cell of 1.03 nm² by 25 Å, with a dipole correction. Its k-mesh is 2×2 shifted for structures and 3×3 for energies, which are extrapolated from a Gaussian smearing of 0.2 eV. Each energy had a search for lower electronic states. rev-vdW-DF2's also tested for a magnet, and the other methods have spin only where it found one. Free molecules and solids were relaxed in rev-vdW-DF2 too, in cells and meshes of their own, and each method has one cutoff for them and the slab. Atoms count as bonded within 1.22 times the sum of their covalent radii plus 0.1 Å, and hollows of different stacking aren't told apart. Wavenumbers are with the slab held still, so by the reduced mass the stretch of a bond to one of its atoms is too low, by up to about half where that atom is much the lighter.", "search": "The learned potential PET-MAD relaxed 112 starts, which were made by docking it at random sites. It then tried 64 changes to the lowest. Another learned potential relaxed 144 more starts. DFT relaxed 3 of the proposed structures.", "known_errors": ["Against 9 binding energies of H, O and small molecules on Ru, Rh and Ir, derived from measurements, the mean absolute error was 0.33 eV (29% of the mean size) in rev-vdW-DF2, 0.49 (43%) in r²SCAN+rVV10, 0.33 (29%) in optB88-vdW and 0.29 (25%) in RPBE. In rev-vdW-DF2, all of them were too strong. RPBE's error is mostly that of NH₃ and two alkanes, which it binds too weakly or not at all. In rev-vdW-DF2, 7 differences between them of over 0.2 eV (0.61 on average) were 25% off, and 100% had the right sign. So rev-vdW-DF2 missed our pass mark (0.2 eV and 25%, with differences under 50% off and 85% right in sign). Trends between faces are barely tested. No measured case had a halogen, a precursor or a large ligand, or was on Mo or a compound.", "A random 75 early fragments were searched again, about three times as hard and from another seed. In rev-vdW-DF2 that found a state over 0.1 eV lower (3% of a mean formation energy) in 6 of them, by at most 0.8 eV. The larger ones among them had had about 50 to 65 starts on PET-MAD, where later ones have 112."], "first_starts_that_became_something_else_on_PET-MAD": {"CO* + OH*": 32}, "formation_energy_eV": {"reaction": "2 H2O(g) + CH4(g) → COOH* + 3.5 H2(g)", "rev-vdW-DF2": 0.5, "r²SCAN+rVV10": 0.5, "optB88-vdW": 0.29, "RPBE": 1.18, "range": "0.89 eV, 144% of their mean size (0.21 eV without RPBE)", "signs": "agree"}, "in_rev-vdW-DF2": {"bonded": "O to 1 Hf; C to 1 Hf", "bonds_to_the_slab_Å": {"O1–Hf(s)": [2.24], "C2–Hf(s)": [2.39]}, "own_bonds_Å": {"O1–C2": 1.28, "C2–O3": 1.35, "O3–H4": 0.99}, "bader_charge_e": -0.78, "bader_charges_e": {"O1": -1.24, "C2": 1.01, "O3": -1.09, "H4": 0.53}, "work_function_eV": {"clean": 2.87, "with_it": 2.95}, "d_band_centre_of_the_bonded_atoms_when_clean_eV": 1.44, "largest_move_of_a_slab_atom_Å": 0.14, "wavenumbers_cm-1": "57 136 181 222 289 417 667 701 1078 1230 1391 3432", "poses_and_their_eV_above_it_on_the_structures_mesh": [["O to 1 Hf; C to 1 Hf", 0.0], ["O to 1 Hf; C to 1 Hf", 0.08], ["O to 1 Hf (×2); C to 3 Hf and 1 N", 0.61]], "structure_Å": "O1 0.00 0.00 2.08; C2 -1.21 -0.41 2.12; O3 -1.71 -0.58 3.37; H4 -0.99 -0.34 4.01; Hf(s) 0.77 0.26 0.00; Hf(s) -2.25 -0.75 0.00"}, "run_times": ["a search for a fragment's poses with the learned potential PET-MAD (84 atoms): 446 s on 16 vCPUs (AMD EPYC).", "relaxations with a learned potential, and not DFT (84 atoms): 21 s on one shared H100.", "rev-vdW-DF2 relaxation of a slab, 4 runs (80 to 84 atoms): 41 to 357 s each on 16 vCPUs (AMD EPYC, Intel Xeon).", "rev-vdW-DF2 single point on a slab, with a search for lower electronic states, 3 runs (80 to 84 atoms): 50 to 641 s each on 16 vCPUs (AMD EPYC, Intel Xeon).", "r²SCAN+rVV10 single point on a slab, with a search for lower electronic states, 2 runs (80 to 84 atoms): 185 to 289 s each on 16 vCPUs (AMD EPYC, Intel Xeon).", "optB88-vdW single point on a slab, with a search for lower electronic states, 2 runs (80 to 84 atoms): 68 to 415 s each on 16 vCPUs (AMD EPYC, Intel Xeon).", "RPBE single point on a slab, with a search for lower electronic states, 2 runs (80 to 84 atoms): 60 to 74 s each on 16 vCPUs (AMD EPYC).", "rev-vdW-DF2 force constants of an adsorbate by finite differences in the DFT code (84 atoms): 878 s on 16 vCPUs (Intel Xeon)."]}